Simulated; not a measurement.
{"fragment": "CCO", "formula": "C2O", "face": "Rh(211)", "about": "Part of a network of reactions for the thermal atomic layer deposition of Rh on itself. The slab was cut from the crystal at rev-vdW-DF2's lattice (a = 3.811 Å), and is 8.4 Å thick, with its lowest 50% of atoms held. It has (111) terraces three atoms wide, between (100) steps. In rev-vdW-DF2's tests of this slab with Cl, CO and an adatom, a finer k-mesh than the energies' moved an energy of adsorption by up to 0.02 eV (1.3%), a wider cell (where the site was the same) by 0.006 eV (0.4%), and more held layers by 0.03 eV (1.7%), where the percentages are of those energies' mean size. The clean slab has no moment in rev-vdW-DF2, but r²SCAN+rVV10 has a magnetic state that is 2 meV an atom lower, which isn't used.", "method": "Plane-wave PAW DFT. rev-vdW-DF2 made the structures and vibrations, from starts that learned potentials proposed, and r²SCAN+rVV10, optB88-vdW and RPBE are single points on those structures. optB88-vdW is close kin to rev-vdW-DF2, so their agreement shows little, and RPBE has no dispersion, so it binds large fragments too weakly. A star marks what is adsorbed. Each fragment is alone in its cell on a clean face, where a film that grows is crowded and rough. Energies are electronic, with no zero-point energy unless they say so. The slab is Rh72, with its lowest 36 atoms held, in a cell of 1.07 nm² by 25 Å, with a dipole correction. Its k-mesh is 2×2 shifted for structures and 3×3 for energies, which are extrapolated from a Gaussian smearing of 0.2 eV. Each energy had a search for lower electronic states. rev-vdW-DF2's also tested for a magnet, and the other methods have spin only where it found one. Free molecules and solids were relaxed in rev-vdW-DF2 too, in cells and meshes of their own, and each method has one cutoff for them and the slab. Atoms count as bonded within 1.22 times the sum of their covalent radii plus 0.1 Å, and hollows of different stacking aren't told apart. Wavenumbers are with the slab held still, so by the reduced mass the stretch of a bond to one of its atoms is too low, by up to about half where that atom is much the lighter.", "search": "The learned potential PET-MAD relaxed 48 starts, which were made by docking it at random sites. It then tried 32 changes to the lowest. Another learned potential relaxed 48 more starts. DFT relaxed 5 of the proposed structures.", "known_errors": ["Against 9 binding energies of H, O and small molecules on Ru, Rh and Ir, derived from measurements, the mean absolute error was 0.33 eV (29% of the mean size) in rev-vdW-DF2, 0.49 (43%) in r²SCAN+rVV10, 0.33 (29%) in optB88-vdW and 0.29 (25%) in RPBE. In rev-vdW-DF2, all of them were too strong. RPBE's error is mostly that of NH₃ and two alkanes, which it binds too weakly or not at all. In rev-vdW-DF2, 7 differences between them of over 0.2 eV (0.61 on average) were 25% off, and 100% had the right sign. So rev-vdW-DF2 missed our pass mark (0.2 eV and 25%, with differences under 50% off and 85% right in sign). Trends between faces are barely tested. No measured case had a halogen, a precursor or a large ligand, or was on Mo or a compound.", "No measured case had B, Si, P, a bare cluster or a C–C scission, and the error in an energy of formation grows with each atom.", "A random 75 early fragments were searched again, about three times as hard and from another seed. In rev-vdW-DF2 that found a state over 0.1 eV lower (3% of a mean formation energy) in 6 of them, by at most 0.8 eV. The larger ones among them had had about 50 to 65 starts on PET-MAD, where later ones have 112."], "formation_energy_eV": {"reaction": "2 CH4(g) + H2O(g) → CCO* + 5 H2(g)", "rev-vdW-DF2": 2.47, "r²SCAN+rVV10": 2.71, "optB88-vdW": 2.52, "RPBE": 3.3, "range": "0.83 eV, 30% of their mean size (0.24 eV without RPBE)", "signs": "agree"}, "in_rev-vdW-DF2": {"bonded": "C to 3 Rh; C to 2 Rh", "bonds_to_the_slab_Å": {"C1–Rh(s)": [2.0, 2.0, 2.02], "C2–Rh(s)": [2.2, 2.2]}, "own_bonds_Å": {"C1–C2": 1.47, "C2–O3": 1.22}, "bader_charge_e": -0.56, "bader_charges_e": {"C1": -0.31, "C2": 0.77, "O3": -1.02}, "work_function_eV": {"clean": 5.15, "with_it": 5.59}, "d_band_centre_of_the_bonded_atoms_when_clean_eV": -1.76, "largest_move_of_a_slab_atom_Å": 0.16, "wavenumbers_cm-1": "86 153 262 280 390 436 579 919 1606", "poses_and_their_eV_above_it_on_the_structures_mesh": [["C to 3 Rh; C to 2 Rh", 0.0], ["C to 4 Rh; C to 1 Rh", 0.03], ["C to 4 Rh; C to 1 Rh", 0.17], ["C to 3 Rh; C to 1 Rh", 0.33]], "structure_Å": "C1 0.00 0.00 0.06; C2 -0.67 -0.82 1.07; O3 -0.71 -0.87 2.28; Rh(s) -1.22 0.69 -1.37; Rh(s) 0.92 -1.06 -1.37; Rh(s) 1.21 1.48 -0.56; Rh(s) -0.53 -2.77 0.04; Rh(s) -2.60 -1.08 0.04"}, "run_times": ["a search for a fragment's poses with the learned potential PET-MAD (75 atoms): 156 s on 16 vCPUs (AMD EPYC).", "relaxations with a learned potential, and not DFT (75 atoms): 9 s on one shared H100.", "rev-vdW-DF2 relaxation of a slab, 6 runs (72 to 75 atoms): 34 to 377 s each on 16 vCPUs (AMD EPYC, Intel Xeon).", "rev-vdW-DF2 single point on a slab, with a search for lower electronic states, 4 runs (72 to 75 atoms): 25 to 413 s each on 16 vCPUs (AMD EPYC).", "r²SCAN+rVV10 single point on a slab, with a search for lower electronic states, 2 runs (72 to 75 atoms): 122 to 172 s each on 16 vCPUs (AMD EPYC).", "optB88-vdW single point on a slab, with a search for lower electronic states, 2 runs (72 to 75 atoms): 38 to 193 s each on 16 vCPUs (AMD EPYC, Intel Xeon).", "RPBE single point on a slab, with a search for lower electronic states, 2 runs (72 to 75 atoms): 29 to 50 s each on 16 vCPUs (AMD EPYC).", "rev-vdW-DF2 force constants of an adsorbate by finite differences in the DFT code (75 atoms): 428 s on 16 vCPUs (Intel Xeon)."]}